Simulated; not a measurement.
{"formula": "Sr3Ir2Ga4", "space_group": "C2/m", "property": "orbital make-up of the electronic states", "method": {"name": "r²SCAN, with Löwdin's projections of the states", "program": "our DFT code", "known_error": "In our tests on 61 crystals, our DFT code and VASP agreed within 0.05 eV on a centre and 1 point on a share nine times in ten, but another choice of orbitals often changes a share by 10 to 60% of itself, and typically moves a centre by 0.1 eV, or by 0.3 for an early metal's d and 0.7 for a metal's p."}, "notes": ["Our DFT code projects the states on free atoms' orbitals, made orthogonal by Löwdin's method, and our own script averages over energy, so counts and shares are approximate.", "A shell's centre is the mean energy of the middle 80% of its filled states, over all its element's atoms, and its marks are the means around their 10% and 90% points. Its count includes its share of the bonds, so a formally empty shell has one too.", "Energies are from the Fermi level, and states are counted down to −12 eV, or −17 for Ga 4s and Ga 4p. A shell may have gaps between its marks, so its centre is a mean and needn't be a level. Weight in a distant band can pull a mark far out, and the centre too.", "Densities of states are of both spins, and are converged to about 5%, except beside narrow peaks and in dips. Those at the Fermi level are averaged over about 0.1 eV, so beside a steep edge they take in its tail.", "The rest of the states lies in shells that aren't named, such as most elements' outer s, or in no orbital, as between the atoms. Most metals' empty p shells aren't projected on, so their neighbours' counts and shares take in part of that weight.", "The empty d shell of Sr is projected on for the shares, and not for the counts.", "The d shell of Sr is wide enough to take in part of the neighbours' states, so its weight at the Fermi level can be too high.", "These states are calculated without spin–orbit coupling, which would split Ir 5d."], "structure": {"cell": {"a": 11.56, "b": 4.434, "c": 8.69, "beta": 106.69}, "sites": [["Sr", "2a", 0, 0, 0], ["Sr", "4i", 0.3897, 0, 0.3113], ["Ir", "4i", 0.3108, 0, 0.6591], ["Ga", "4i", 0.1282, 0, 0.4112], ["Ga", "4i", 0.2729, 0, 0.9243]], "relaxed_in": "r²SCAN", "starting_structure": "a calculated one from the Alexandria database"}, "values": {"filled_shells": {"Ir 5d": {"electrons_per_atom": 8.3, "centre_eV": -2.31, "lower_mark_eV": -4.0, "upper_mark_eV": -1.0}, "Ga 4s": {"electrons_per_atom": 1.4, "centre_eV": -6.23, "lower_mark_eV": -7.9, "upper_mark_eV": -2.2}, "Ga 4p": {"electrons_per_atom": 2.4, "centre_eV": -2.18, "lower_mark_eV": -5.2, "upper_mark_eV": -0.3}}, "states_at_the_fermi_level_per_eV_per_atom": 0.54, "mean_states_per_eV_per_atom_in_ranges_from_the_fermi_level": {"−1.5 to 0 eV": 0.59, "−0.3 to 0 eV": 0.74, "0 to 0.3 eV": 0.46, "0 to 1.5 eV": 0.47}, "shares_at_the_fermi_level_percent": {"Ga 4p": 45, "Sr 4d": 25, "Ir 5d": 20, "Ga 4s": 3, "the rest": 7}, "states_at_the_fermi_level_per_eV_per_atom_of_its_element": {"Sr 4d": 0.4, "Ir 5d": 0.5, "Ga 4s": 0.036, "Ga 4p": 0.55}}, "ground_state": {"method": "r²SCAN", "program": "our DFT code", "energy_above_hull_meV_per_atom": 55, "magnetic_order": "none"}, "notes_on_the_results": {"notes": ["Within 1.5 eV of the Fermi level the density of states, per eV and atom and averaged over about 0.1 eV, is highest (0.82) at −0.25 eV. Within 1.5 eV of the Fermi level it is lowest (0.38) at +0.40 eV."]}, "run_times": {"this_property": ["Our DFT code, r²SCAN single point with density of states, 2 runs (9 atoms, 405 k-points, 2,048-point k-mesh for the density of states): 53 to 57 s each on 16 vCPUs (AMD EPYC).", "Of these, the runs added for the analysis of the shells (methods run: r²SCAN) used 14 vCPU-minutes.", "Of these, the runs added for the analysis of the Fermi level (methods run: r²SCAN) used 15 vCPU-minutes.", "A calculation may also rest on runs that weren't added for it."]}}